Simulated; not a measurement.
{"formula": "Sc2CuAu3", "space_group": "P4mm", "property": "surface energy and work function", "of": {"face": "(1 0 0)", "termination": "half a plane of ScCuAu, with ScAu2 at 1.74 Å beneath it as cut"}, "method": {"name": "r²SCAN on a slab", "program": "dft", "known_error": "In our r²SCAN tests, work functions were 0.2 eV too low on average and up to 0.7 (37 faces of 16 crystals), and five elements' mean surface energies within 21% of measurement; compounds' are untested."}, "notes": ["The surface stress is rough: in our test on one face of a metal, it went from 0.8 to 1.9 N/m with the mesh and the thickness.", "The cut leaves half of one plane on each side, and a face that ends in a whole plane can have very different values.", "The slab is bare and stoichiometric. A learned potential (PET-OMat) chose its cut and starting positions, from which r²SCAN relaxed it. A reconstruction may have been missed, and no other thickness was tried.", "The values leave out spin–orbit coupling."], "values": {"surface_energy_J_per_m2": 1.69, "work_function_eV": 3.6, "tensile_surface_stress_averaged_over_directions_N_per_m": 0.9, "outer_atoms_move_out_from_slab_middle_A": {"Sc": -0.2, "Cu": -0.31, "Au": -0.07}}, "structure": {"cell": {"a": 3.489, "c": 8.633}, "sites": [["Sc", "1a", 0, 0, 0], ["Sc", "1b", 0.5, 0.5, 0.4942], ["Cu", "1a", 0, 0, 0.3269], ["Au", "1a", 0, 0, 0.647], ["Au", "1b", 0.5, 0.5, 0.1747], ["Au", "1b", 0.5, 0.5, 0.8363]], "relaxed_in": "r²SCAN", "starting_structure": "a calculated one from the Open Quantum Materials Database", "slab": {"atoms": 48, "thickness_A": 14.0, "surface_cell": {"a": 6.98, "b": 8.63, "gamma": 90.0}}}, "ground_state": {"method": "r²SCAN", "program": "dft", "energy_above_hull_meV_per_atom": 2, "magnetic_order": "none"}, "notes_on_the_results": {"notes": ["The cut breaks 19.9 Sc–Au (2.80 to 2.89 Å), 10.0 Sc–Sc (3.49 Å), 6.6 Au–Au (2.96 Å), 6.6 Cu–Au (2.79 Å) and 6.6 Sc–Cu (2.86 Å) bonds per nm², for the two new faces together.", "Another cut of this face gives 1.74 J/m², as the mean of its two sides.", "Another cut of this face gives 1.68 J/m²."]}, "run_times": {"this_property": ["The learned potential PET-OMat, first guess at the structure, which DFT may not use (6 atoms): 9 s on 4 vCPUs (AMD EPYC).", "The learned potential PET-OMat, screening and relaxations of candidate slabs, 3 runs (at most 112 atoms): from 21 s (1 face) to 2.1 min (14 faces) on 16 vCPUs, summing to 3.2 min.", "r²SCAN relaxation in a fixed cell, 5 runs (cell with vacuum, 4 steps): from 17 s (12 atoms, 121 k-points) to 3.3 min (48 atoms, 30 k-points) on 16 vCPUs (Intel Xeon), summing to 7.2 min.", "r²SCAN single point, 5 runs: from 55 s (30 atoms, 77 k-points, cell with vacuum) to 3.6 min (48 atoms, 56 k-points, cell with vacuum) on 16 vCPUs (Intel Xeon), summing to 10 min.", "r²SCAN single point, 4 runs: from 72 s (12 atoms, 256 k-points, cell with vacuum) to 2.0 min (6 atoms, 2,079 k-points) on 4 vCPUs (Intel Xeon), summing to 5.9 min.", "Together these used 5.9 vCPU-hours.", "These runs were for 5 cuts of its faces together."]}}